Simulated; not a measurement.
{"formula": "Mg2GaSi", "space_group": "P2_1/m", "property": "Bader charges", "method": {"name": "r²SCAN, with Bader's analysis of the density", "program": "our DFT code", "known_error": "In our tests on over 100 crystals, our DFT code's and VASP's mean charges of an element differed by 0.01 e in the median, and by about 0.3 e at most, in perchlorates, where our DFT code's match a calculation with all the electrons."}, "notes": ["A Bader charge is not an oxidation state: in a salt it's usually smaller, and in an alloy it also counts how the atoms share the space.", "Our own script averages the atoms' charges, and gives any maximum of the density on a bond between two like atoms of a non-metal or metalloid to those atoms.", "Electrons between the atoms, as in an electride, count as an atom's unless the density has a maximum there."], "structure": {"cell": {"a": 5.194, "b": 3.915, "c": 7.784, "beta": 104.09}, "sites": [["Mg", "2e", 0.2008, 0.25, 0.4293], ["Mg", "2e", 0.7113, 0.25, 0.9317], ["Ga", "2e", 0.6263, 0.25, 0.2895], ["Si", "2e", 0.1387, 0.25, 0.7896]], "relaxed_in": "r²SCAN", "starting_structure": "a calculated one from the Alexandria database"}, "values": {"mean_charges_e": {"Mg": 1.57, "Ga": -1.33, "Si": -1.82}, "mean_basin_volumes_Å3": {"Mg": 6.8, "Ga": 30.0, "Si": 33.1}}, "ground_state": {"method": "r²SCAN", "program": "our DFT code", "energy_above_hull_meV_per_atom": 54, "magnetic_order": "none"}, "notes_on_the_results": {"notes": ["The remaining notes are on the crystal's structure and ground state.", "Another structure of this formula, one built by analogy with a form of Ca₂GaSi, in space group Amm2, lies 7 meV per atom below the crystal."]}, "run_times": {"this_property": ["Our DFT code, r²SCAN single point with Bader charges (8 atoms, 560 k-points): 6 s on 16 vCPUs (AMD EPYC)."]}}